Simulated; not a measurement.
{"material": "Si/Si₀.₆₅₆₂₅Ge₀.₂₈₁₂₅Sn₀.₀₆₂₅ on Si₀.₇₅Ge₀.₂₅(110)", "family": "junctions of silicon, germanium and tin", "design": {"substrate": "Si0.75Ge0.25", "face": "110", "first": "Si", "second": "Si0.65625Ge0.28125Sn0.0625"}, "junction": "Si/Si₀.₆₅₆₂₅Ge₀.₂₈₁₂₅Sn₀.₀₆₂₅ on Si₀.₇₅Ge₀.₂₅(110)", "substrate": "Si0.75Ge0.25", "face": "110", "method": "VASP. Each layer is strained to the substrate's lattice and relaxed in r²SCAN+rVV10. Its band edges are HSE06's, plus the shift that spin–orbit coupling gives the valence edge in r²SCAN. A superlattice of the two, relaxed in r²SCAN, lines them up. An alloy's conduction edge is the centre of its lowest unfolded valley. Its valence edge comes from the centre of its cell's three top levels, split again by the standard three-band formula, with its parents' calculated splitting under this strain and the cell's own strength of spin–orbit coupling.", "check_against_measurements": {"summary": "Against 19 measured junctions on (001), the barrier for holes missed by 0.10 eV on average, which passed narrowly. Most were measured by only one laboratory each, 17 have pure silicon as one side, and only three differ in tin, by up to 10%. The four barriers for electrons all join silicon to alloys with at most 35% germanium, so those in germanium-rich or tin alloys are unchecked, as are junctions of germanium with its tin alloys, the (110) face and the gaps.", "properties": {"barrier for holes": {"bar": "met", "least_change_taken_as_resolved": "0.2 eV"}, "barrier for electrons": {"bar": "missed, with only four measured junctions against the six needed, though those were 0.05 eV off on average", "least_change_taken_as_resolved": "0.2 eV"}}}, "limits": "The atoms are at rest and the interfaces abrupt. Each layer is taken as coherent and uniform, whether or not it could be grown so. This method's gaps are mostly too small, by up to about 0.3 eV in cubic III–V compounds, 0.5 in cubic II–VI ones and 0.9 in ZnO, so it can close a narrow gap that is really open. Against the centre of the top levels in cells of 256 atoms, in r²SCAN without spin–orbit coupling, an alloy's valence edge was mostly within 0.04 eV, but up to 0.12 too low in alloys of very unlike anions, whose highest, partly localised level lay up to 0.18 above it. The small cell also mixes the valleys, so the conduction edge can lie 0.3 eV above the cell's lowest level, and is then uncertain by about 0.1.", "definition": "A barrier is the step in energy that a carrier meets in passing from the first layer into the second, as the mean of the superlattice's two interfaces. For electrons it is the second layer's conduction edge less the first's, and for holes the first layer's valence edge less the second's.", "barriers_eV": {"HSE06": {"electrons": 0.092, "holes": -0.361}, "HSE06 with spin–orbit coupling": {"electrons": 0.092, "holes": -0.402}}, "alignment_as_calculated": "of type II, with electrons in the first layer and holes in the second, whose edges lie 0.65 eV apart, though its smaller barrier is near enough to zero for the method's error to change the type", "first_layer": {"material": "Si", "cell": "four atoms", "unstrained_a_by_Vegards_law_A": 5.432, "mean_strain_in_plane_percent": 0.99, "strain_along_growth_axis_percent": -0.47, "mean_tensile_stress_in_plane_GPa": 2.2, "mean_bond_lengths_A": {"Si–Si": 2.364}, "band_gap_eV": {"HSE06": 1.056, "HSE06 with spin–orbit coupling": 1.052}, "HSE06_valleys_above_conduction_edge_eV": {"Δ": [-0.0, -0.0, 0.05], "X": [0.15, 0.15, 0.1], "L": [0.95, 0.95, 1.1, 1.1], "Γ": [2.07]}, "r2SCAN_splitting_of_top_two_valence_bands_eV": 0.118, "structure_before_relaxing": {"cell_A": [[3.879, 0.0, 0.0], [0.0, 5.486, 0.0], [0.0, 0.0, 3.818]], "symbols": ["Si", "Si", "Si", "Si"], "positions_A": [[0.0, 0.0, 0.955], [0.0, 1.372, 2.864], [1.94, 2.743, 2.864], [1.94, 4.114, 0.955]]}, "structure_after_relaxing": {"cell_A": [[3.879, 0.0, 0.0], [0.0, 5.486, 0.0], [0.0, 0.0, 3.823]], "symbols": ["Si", "Si", "Si", "Si"], "positions_A": [[0.0, -0.005, 0.956], [-0.0, 1.376, 2.867], [1.94, 2.738, 2.867], [1.94, 4.119, 0.956]]}}, "second_layer": {"material": "Si0.65625Ge0.28125Sn0.0625", "cell": "one special quasirandom structure of 32 atoms", "unstrained_a_by_Vegards_law_A": 5.562, "mean_strain_in_plane_percent": -1.37, "strain_along_growth_axis_percent": 0.49, "mean_tensile_stress_in_plane_GPa": -2.6, "mean_bond_lengths_A": {"Ge–Ge": 2.429, "Ge–Sn": 2.557, "Si–Ge": 2.387, "Si–Si": 2.349, "Si–Sn": 2.524}, "band_gap_eV": {"HSE06": 0.787, "HSE06 with spin–orbit coupling": 0.742}, "HSE06_valleys_above_conduction_edge_eV": {"Δ": [0.17, 0.17, 0.0], "X": [0.24, 0.26, 0.04], "L": [0.9, 0.91, 0.65, 0.66], "Γ": [1.88]}, "splitting_of_top_two_valence_bands_from_its_parents_under_this_strain_eV": 0.082, "small_cells_own_highest_level_above_the_valence_edge_eV": -0.01, "structure_before_relaxing": {"cell_A": [[7.758, 0.0, 0.0], [0.0, 10.972, 0.0], [0.0, 0.0, 7.931]], "symbols": ["Si", "Si", "Si", "Si", "Si", "Si", "Si", "Ge", "Si", "Ge", "Sn", "Si", "Si", "Si", "Ge", "Ge", "Si", "Sn", "Si", "Si", "Si", "Si", "Si", "Ge", "Ge", "Si", "Si", "Si", "Si", "Ge", "Ge", "Ge"], "positions_A": [[0.0, 0.0, 0.991], [0.0, 1.372, 2.974], [1.94, 2.743, 2.974], [1.94, 4.114, 0.991], [0.0, 0.0, 4.957], [0.0, 1.372, 6.94], [1.94, 2.743, 6.94], [1.94, 4.114, 4.957], [0.0, 5.486, 0.991], [0.0, 6.858, 2.974], [1.94, 8.229, 2.974], [1.94, 9.6, 0.991], [0.0, 5.486, 4.957], [0.0, 6.858, 6.94], [1.94, 8.229, 6.94], [1.94, 9.6, 4.957], [3.879, 0.0, 0.991], [3.879, 1.372, 2.974], [5.819, 2.743, 2.974], [5.819, 4.114, 0.991], [3.879, 0.0, 4.957], [3.879, 1.372, 6.94], [5.819, 2.743, 6.94], [5.819, 4.114, 4.957], [3.879, 5.486, 0.991], [3.879, 6.858, 2.974], [5.819, 8.229, 2.974], [5.819, 9.6, 0.991], [3.879, 5.486, 4.957], [3.879, 6.858, 6.94], [5.819, 8.229, 6.94], [5.819, 9.6, 4.957]]}, "structure_after_relaxing": {"cell_A": [[7.758, 0.0, 0.0], [0.0, 10.972, 0.0], [0.0, 0.0, 7.905]], "symbols": ["Si", "Si", "Si", "Si", "Si", "Si", "Si", "Ge", "Si", "Ge", "Sn", "Si", "Si", "Si", "Ge", "Ge", "Si", "Sn", "Si", "Si", "Si", "Si", "Si", "Ge", "Ge", "Si", "Si", "Si", "Si", "Ge", "Ge", "Ge"], "positions_A": [[-0.022, 0.043, 0.976], [-0.001, 1.377, 2.953], [1.817, 2.822, 2.939], [1.897, 4.097, 0.972], [-0.024, 0.096, 4.951], [-0.021, 1.39, 6.927], [1.936, 2.724, 6.94], [1.923, 4.121, 4.954], [-0.014, 5.452, 0.933], [-0.106, 6.756, 2.949], [1.963, 8.257, 2.946], [1.916, 9.695, 0.877], [-0.017, 5.501, 4.987], [-0.005, 6.806, 6.926], [1.887, 8.217, 6.944], [1.911, 9.704, 5.054], [3.899, -0.06, 0.851], [3.875, 1.368, 2.946], [5.938, 2.819, 2.941], [5.866, 4.073, 0.959], [3.899, -0.003, 5.073], [3.901, 1.393, 6.933], [5.823, 2.727, 6.945], [5.84, 4.091, 4.977], [3.899, 5.42, 1.003], [3.993, 6.774, 2.977], [5.802, 8.236, 2.94], [5.837, 9.591, 0.991], [3.902, 5.473, 4.927], [3.881, 6.83, 6.905], [5.867, 8.218, 6.942], [5.841, 9.6, 4.935]]}}, "superlattice_before_relaxing": {"cell_A": [[7.758, 0.0, 0.0], [0.0, 10.972, 0.0], [0.0, 0.0, 31.101]], "symbols": ["Si", "Si", "Si", "Si", "Si", "Si", "Si", "Si", "Si", "Si", "Si", "Si", "Si", "Si", "Si", "Si", "Si", "Si", "Si", "Si", "Si", "Si", "Si", "Si", "Si", "Si", "Si", "Si", "Si", "Si", "Si", "Si", "Si", "Si", "Si", "Si", "Si", "Si", "Si", "Si", "Si", "Si", "Si", "Si", "Si", "Si", "Si", "Si", "Si", "Si", "Si", "Si", "Si", "Si", "Si", "Si", "Si", "Si", "Si", "Si", "Si", "Si", "Si", "Si", "Si", "Si", "Si", "Si", "Si", "Si", "Si", "Ge", "Si", "Ge", "Sn", "Si", "Si", "Si", "Ge", "Ge", "Si", "Sn", "Si", "Si", "Si", "Si", "Si", "Ge", "Ge", "Si", "Si", "Si", "Si", "Ge", "Ge", "Ge", "Si", "Si", "Si", "Si", "Si", "Si", "Si", "Ge", "Si", "Ge", "Sn", "Si", "Si", "Si", "Ge", "Ge", "Si", "Sn", "Si", "Si", "Si", "Si", "Si", "Ge", "Ge", "Si", "Si", "Si", "Si", "Ge", "Ge", "Ge"], "positions_A": [[0.0, 10.967, 0.956], [0.0, 1.376, 2.867], [1.94, 2.738, 2.867], [1.94, 4.119, 0.956], [0.0, 10.967, 4.779], [0.0, 1.376, 6.69], [1.94, 2.738, 6.69], [1.94, 4.119, 4.779], [0.0, 10.967, 8.602], [0.0, 1.376, 10.513], [1.94, 2.738, 10.513], [1.94, 4.119, 8.602], [0.0, 10.967, 12.425], [0.0, 1.376, 14.336], [1.94, 2.738, 14.336], [1.94, 4.119, 12.425], [0.0, 5.481, 0.956], [0.0, 6.862, 2.867], [1.94, 8.224, 2.867], [1.94, 9.605, 0.956], [0.0, 5.481, 4.779], [0.0, 6.862, 6.69], [1.94, 8.224, 6.69], [1.94, 9.605, 4.779], [0.0, 5.481, 8.602], [0.0, 6.862, 10.513], [1.94, 8.224, 10.513], [1.94, 9.605, 8.602], [0.0, 5.481, 12.425], [0.0, 6.862, 14.336], [1.94, 8.224, 14.336], [1.94, 9.605, 12.425], [3.879, 10.967, 0.956], [3.879, 1.376, 2.867], [5.819, 2.738, 2.867], [5.819, 4.119, 0.956], [3.879, 10.967, 4.779], [3.879, 1.376, 6.69], [5.819, 2.738, 6.69], [5.819, 4.119, 4.779], [3.879, 10.967, 8.602], [3.879, 1.376, 10.513], [5.819, 2.738, 10.513], [5.819, 4.119, 8.602], [3.879, 10.967, 12.425], [3.879, 1.376, 14.336], [5.819, 2.738, 14.336], [5.819, 4.119, 12.425], [3.879, 5.481, 0.956], [3.879, 6.862, 2.867], [5.819, 8.224, 2.867], [5.819, 9.605, 0.956], [3.879, 5.481, 4.779], [3.879, 6.862, 6.69], [5.819, 8.224, 6.69], [5.819, 9.605, 4.779], [3.879, 5.481, 8.602], [3.879, 6.862, 10.513], [5.819, 8.224, 10.513], [5.819, 9.605, 8.602], [3.879, 5.481, 12.425], [3.879, 6.862, 14.336], [5.819, 8.224, 14.336], [5.819, 9.605, 12.425], [7.736, 0.043, 16.268], [7.757, 1.377, 18.245], [1.817, 2.822, 18.231], [1.897, 4.097, 16.264], [7.735, 0.096, 20.243], [7.737, 1.39, 22.219], [1.936, 2.724, 22.232], [1.923, 4.121, 20.246], [7.744, 5.452, 16.225], [7.652, 6.756, 18.241], [1.963, 8.257, 18.238], [1.916, 9.695, 16.169], [7.741, 5.501, 20.279], [7.754, 6.806, 22.218], [1.887, 8.217, 22.236], [1.911, 9.704, 20.346], [3.899, 10.912, 16.143], [3.875, 1.368, 18.238], [5.938, 2.819, 18.234], [5.866, 4.073, 16.251], [3.899, 10.969, 20.365], [3.901, 1.393, 22.225], [5.823, 2.727, 22.237], [5.84, 4.091, 20.269], [3.899, 5.42, 16.295], [3.993, 6.774, 18.269], [5.802, 8.236, 18.232], [5.837, 9.591, 16.283], [3.902, 5.473, 20.219], [3.881, 6.83, 22.197], [5.867, 8.218, 22.234], [5.841, 9.6, 20.227], [7.736, 0.043, 24.172], [7.757, 1.377, 26.15], [1.817, 2.822, 26.136], [1.897, 4.097, 24.169], [7.735, 0.096, 28.148], [7.737, 1.39, 30.123], [1.936, 2.724, 30.137], [1.923, 4.121, 28.15], [7.744, 5.452, 24.13], [7.652, 6.756, 26.146], [1.963, 8.257, 26.143], [1.916, 9.695, 24.074], [7.741, 5.501, 28.184], [7.754, 6.806, 30.122], [1.887, 8.217, 30.141], [1.911, 9.704, 28.251], [3.899, 10.912, 24.048], [3.875, 1.368, 26.143], [5.938, 2.819, 26.138], [5.866, 4.073, 24.156], [3.899, 10.969, 28.27], [3.901, 1.393, 30.13], [5.823, 2.727, 30.142], [5.84, 4.091, 28.173], [3.899, 5.42, 24.2], [3.993, 6.774, 26.174], [5.802, 8.236, 26.136], [5.837, 9.591, 24.188], [3.902, 5.473, 28.124], [3.881, 6.83, 30.102], [5.867, 8.218, 30.139], [5.841, 9.6, 28.132]]}, "superlattice_after_relaxing": {"cell_A": [[7.758, 0.0, 0.0], [0.0, 10.972, 0.0], [0.0, 0.0, 31.101]], "symbols": ["Si", "Si", "Si", "Si", "Si", "Si", "Si", "Si", "Si", "Si", "Si", "Si", "Si", "Si", "Si", "Si", "Si", "Si", "Si", "Si", "Si", "Si", "Si", "Si", "Si", "Si", "Si", "Si", "Si", "Si", "Si", "Si", "Si", "Si", "Si", "Si", "Si", "Si", "Si", "Si", "Si", "Si", "Si", "Si", "Si", "Si", "Si", "Si", "Si", "Si", "Si", "Si", "Si", "Si", "Si", "Si", "Si", "Si", "Si", "Si", "Si", "Si", "Si", "Si", "Si", "Si", "Si", "Si", "Si", "Si", "Si", "Ge", "Si", "Ge", "Sn", "Si", "Si", "Si", "Ge", "Ge", "Si", "Sn", "Si", "Si", "Si", "Si", "Si", "Ge", "Ge", "Si", "Si", "Si", "Si", "Ge", "Ge", "Ge", "Si", "Si", "Si", "Si", "Si", "Si", "Si", "Ge", "Si", "Ge", "Sn", "Si", "Si", "Si", "Ge", "Ge", "Si", "Sn", "Si", "Si", "Si", "Si", "Si", "Ge", "Ge", "Si", "Si", "Si", "Si", "Ge", "Ge", "Ge"], "positions_A": [[0.002, 10.982, 0.948], [-0.001, 1.379, 2.866], [1.94, 2.732, 2.866], [1.939, 4.095, 0.942], [-0.0, 10.965, 4.777], [-0.001, 1.375, 6.69], [1.94, 2.738, 6.69], [1.94, 4.117, 4.775], [-0.0, 10.968, 8.604], [-0.001, 1.377, 10.52], [1.941, 2.737, 10.52], [1.939, 4.117, 8.605], [0.002, 10.961, 12.429], [-0.011, 1.376, 14.341], [1.936, 2.73, 14.362], [1.942, 4.112, 12.442], [0.003, 5.454, 0.952], [0.002, 6.857, 2.856], [1.939, 8.22, 2.89], [1.937, 9.626, 1.012], [-0.0, 5.478, 4.771], [0.0, 6.858, 6.686], [1.939, 8.219, 6.692], [1.939, 9.604, 4.791], [-0.0, 5.478, 8.599], [0.002, 6.856, 10.512], [1.939, 8.218, 10.492], [1.939, 9.605, 8.593], [0.003, 5.473, 12.424], [-0.001, 6.86, 14.324], [1.927, 8.217, 14.286], [1.94, 9.601, 12.389], [3.878, 10.974, 0.98], [3.88, 1.376, 2.884], [5.818, 2.733, 2.871], [5.819, 4.11, 0.96], [3.88, 10.962, 4.786], [3.88, 1.377, 6.689], [5.819, 2.738, 6.69], [5.819, 4.118, 4.778], [3.88, 10.964, 8.593], [3.88, 1.377, 10.496], [5.818, 2.74, 10.517], [5.82, 4.118, 8.603], [3.878, 10.965, 12.393], [3.89, 1.381, 14.292], [5.823, 2.732, 14.326], [5.816, 4.126, 12.428], [3.876, 5.449, 0.963], [3.878, 6.858, 2.86], [5.82, 8.22, 2.867], [5.822, 9.63, 0.979], [3.88, 5.479, 4.775], [3.879, 6.859, 6.689], [5.82, 8.22, 6.692], [5.819, 9.601, 4.78], [3.88, 5.478, 8.602], [3.878, 6.859, 10.514], [5.82, 8.219, 10.516], [5.82, 9.602, 8.603], [3.876, 5.486, 12.435], [3.88, 6.878, 14.34], [5.831, 8.213, 14.332], [5.818, 9.605, 12.426], [7.735, 0.027, 16.275], [7.758, 1.374, 18.245], [1.815, 2.829, 18.233], [1.896, 4.12, 16.278], [7.735, 0.1, 20.244], [7.738, 1.39, 22.219], [1.936, 2.724, 22.233], [1.922, 4.123, 20.249], [7.74, 5.478, 16.228], [7.649, 6.762, 18.25], [1.964, 8.259, 18.213], [1.918, 9.674, 16.11], [7.74, 5.504, 20.285], [7.753, 6.809, 22.222], [1.886, 8.222, 22.235], [1.912, 9.706, 20.334], [3.9, 10.904, 16.121], [3.875, 1.369, 18.222], [5.94, 2.823, 18.229], [5.866, 4.083, 16.247], [3.899, 10.975, 20.358], [3.9, 1.393, 22.226], [5.823, 2.727, 22.237], [5.84, 4.091, 20.268], [3.902, 5.452, 16.286], [3.995, 6.777, 18.274], [5.799, 8.241, 18.23], [5.834, 9.567, 16.26], [3.902, 5.475, 20.222], [3.881, 6.832, 22.198], [5.867, 8.223, 22.233], [5.841, 9.605, 20.224], [7.736, 0.043, 24.17], [7.759, 1.375, 26.145], [1.814, 2.824, 26.13], [1.896, 4.098, 24.167], [7.733, 0.103, 28.146], [7.748, 1.39, 30.12], [1.941, 2.731, 30.113], [1.92, 4.129, 28.136], [7.743, 5.454, 24.133], [7.649, 6.763, 26.147], [1.964, 8.262, 26.162], [1.917, 9.696, 24.082], [7.738, 5.509, 28.185], [7.755, 6.809, 30.134], [1.9, 8.225, 30.191], [1.911, 9.71, 28.287], [3.898, 10.916, 24.056], [3.874, 1.369, 26.161], [5.94, 2.817, 26.136], [5.866, 4.073, 24.155], [3.902, 10.971, 28.303], [3.891, 1.387, 30.175], [5.82, 2.733, 30.154], [5.842, 4.084, 28.171], [3.898, 5.422, 24.201], [3.996, 6.776, 26.174], [5.8, 8.243, 26.134], [5.836, 9.596, 24.187], [3.905, 5.469, 28.116], [3.88, 6.814, 30.099], [5.856, 8.228, 30.143], [5.841, 9.602, 28.131]]}, "run_times": ["r²SCAN+rVV10 relaxation of a strained layer in VASP, 2 runs (4 to 32 atoms): 63 to 1,440 s each on 16 vCPUs (AMD EPYC).", "r²SCAN and HSE06 levels of a strained layer in VASP, 2 runs (4 to 32 atoms): 29 to 1,311 s each on 16 vCPUs (AMD EPYC).", "r²SCAN levels of a strained layer, without and with spin–orbit coupling, in VASP, 2 runs (4 to 32 atoms): 26 to 646 s each on 16 vCPUs (AMD EPYC).", "r²SCAN relaxation of the superlattice in VASP (128 atoms): 580 s on 60 vCPUs (AMD EPYC)."]}